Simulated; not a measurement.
{"formula": "Rb3SbSe4", "space_group": "I-43m", "property": "spin–orbit splittings at the band edges", "method": {"name": "r²SCAN with spin–orbit coupling", "program": "dft", "known_error": "In our tests on 11 semiconductors with no atom heavier than tellurium, r²SCAN's split-off energies were typically 5% under the measured ones (in Carrier and Wei, arXiv:cond-mat/0403409), while its gaps are usually too narrow, and its spin splittings have had only one test against measurement (Sakano et al., arXiv:1205.3005)."}, "notes": ["The bands, and so the gap, were made self-consistent with spin–orbit coupling, with no atom moved.", "Coordinates of k are in the reciprocal axes of the conventional cell.", "The remaining notes are on the crystal's structure and ground state.", "The gap in r²SCAN+rVV10 is typically 20 to 30% too narrow, by our tests."], "caution": "The crystal's structure or ground state is in some doubt; see the notes after the results.", "structure": {"cell": {"a": 8.22}, "sites": [["Rb", "6b", 0, 0.5, 0.5], ["Sb", "2a", 0, 0, 0], ["Se", "8c", 0.1761, 0.1761, 0.1761]], "relaxed_in": "r²SCAN+rVV10", "starting_structure": "a calculated one from the Alexandria database"}, "values": {"r²SCAN_gap_without_the_coupling_eV": 1.93, "r²SCAN_gap_with_the_coupling_eV": 1.88, "valence_top_at": "near k = (0.98, 0.02, 0)", "conduction_bottom_at": "H", "valence_split_off_energy_eV": 0.2, "valence_spin_splitting_meV": 2, "conduction_spin_splitting_meV": 0, "conduction_spin_splitting_coefficient_α_eV_Å": "under 0.05"}, "ground_state": {"method": "r²SCAN+rVV10", "program": "dft", "energy_above_hull_meV_per_atom": 11, "magnetic_order": "none"}, "notes_on_the_results": {"notes": ["Without the coupling, the valence edge at H is a threefold level. With it, the edge there is fourfold, counting spins, and a twofold level lies 196 meV lower, which is the split-off energy.", "Without the coupling, the conduction edge isn't a threefold level that lies clear of the other bands, so it gets no split-off energy.", "Spins at the valence edge: the band's two branches lie 1.5 meV apart. The edge lies 0.022 Å⁻¹ from H, where time reversal makes them meet, and 1.1 meV higher than the band there. At H the level is fourfold, or nearly, so no one linear coefficient describes it.", "Spins at the conduction edge: the band's two branches lie within 1 meV of each other. Near H they have no splitting that is linear in k, or one with a coefficient under 0.05 eV Å.", "The remaining notes are on the crystal's structure and ground state.", "The crystal lies 11 meV per atom above another structure of this formula, one from the Materials Project in space group Pnma."]}, "run_times": {"this_property": ["r²SCAN single point, 2 runs (8 atoms): 9 s (32 k-points) and 13 s (6×6×6 k-mesh) on 4 vCPUs (Intel Xeon).", "r²SCAN single point with band energies, 2 runs (8 atoms, 32 k-points): 10 s (bands at 2 k-points) and 11 s (bands at 19 k-points) on 4 vCPUs (Intel Xeon).", "r²SCAN+SOC single point with band energies (8 atoms, 32 k-points, with a search for the band edges over many further k-points): 26 s on 16 vCPUs (Intel Xeon).", "Together these used 9.8 vCPU-minutes."]}}